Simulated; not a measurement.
{"film": "IrAl", "face": "IrAl(110)", "precursor": "Ir(C2H4)2Cp", "co_reactants": ["Al(CH3CH(CH2)CH3)3"], "abbreviations": {"CH3CH(CH2)CH3": "isobutyl, C4H9", "CpH": "cyclopentadiene, C5H6", "Cp": "cyclopentadienyl, C5H5"}, "about": "A calculated cycle of thermal atomic layer deposition (ALD), in growth on one face of the film itself, so it says nothing of nucleation on another material. Its values are calculated, and use a measurement only where they say so. The precursor and the process may never have been tried, and volatility wasn't calculated. * marks an adsorbed species, (g) a gas and (s) a solid. Formulas show which atoms are joined, and no multiple bonds.", "caveat": "In rev-vdW-DF2's tests of this slab with Cl, CO and an adatom, a finer k-mesh than the energies' moved an energy of adsorption by up to 0.04 eV (2.2%), a wider cell (where the site was the same) by 0.02 eV (1.0%), and more held layers by 0.08 eV (4.1%), where the percentages are of those energies' mean size.", "series": ["Thermal ALD on IrAl(110) with Al(CH3CH(CH2)CH3)3, in which the metal's precursor changes", "Thermal ALD on IrAl(110) from Ir(C2H4)2Cp, in which the co-reactant changes", "Thermal ALD from Ir(C2H4)2Cp and Al(CH3CH(CH2)CH3)3, in which the film or its face changes"], "conditions": "Ir(C2H4)2Cp at 10 Pa for 2 s, then Al(CH3CH(CH2)CH3)3 at 100 Pa for 10 s, each followed by 5 s in vacuum.", "method": {"slab": "The slab was cut from the crystal at rev-vdW-DF2's lattice (a = 3.006 Å), and is 6.5 Å thick, with its lowest 50% of atoms held and Al and Ir outermost. In rev-vdW-DF2 it had the lowest surface energy, by only 1 to 3%, of 8 endings of 5 low-index faces that aren't polar, each in its smallest cell, at chemical potentials midway between those of the film's equilibria with its two neighbouring solids.", "dft": "Plane-wave PAW DFT in our DFT code. Each adsorbed fragment and each step was calculated alone on a slab about 11 to 14 Å wide. Learned potentials proposed poses and paths, and rev-vdW-DF2 gave the structures and the adsorbates' harmonic vibrations. r²SCAN+rVV10, optB88-vdW and RPBE are single points on those. optB88-vdW is close kin to rev-vdW-DF2, so their agreement shows little. RPBE has no dispersion, and can leave a molecule unbound on those structures, which acts as a false barrier to its landing, so its kinetics means little for bulky precursors.", "network": "The steps were listed by rule: the loss of each ligand, the scissions of small fragments, chosen transfers of H and of ligands, and the ways to volatile products. A step outside that list may be faster. A metal complex or silane that any of our cycles doses is taken only in the pose in which it lands, even where a step makes it on the face. Some have a form that is lower by 0.2 to about 2 eV, so such a step can be far too slow. A larger ligand breaks down only by the one or two routes that a rough search with the learned potential PET-MAD found easiest, and takes H in one order. That choice matters: for one Ru precursor, adding other cycles' carbon fragments cut the growth 7 to 600 times, and the precursor's own deposition thousands of times. The co-reactant by itself runs on all this cycle's steps, which depend on the precursor's ligands, so its own deposit, and whether growth counts as self-limited, can differ greatly between cycles on one face.", "rates": "Harmonic transition-state theory, on the adsorbates' own modes less a saddle's lowest, with those under 50 cm⁻¹ raised to that, and ideal gases with their full entropy. There's no tunnelling, and equivalent paths count once. Diffusion and a molecule's landing in its adsorbed state are assumed to have no barrier. An atom joins or leaves a solid, with no barrier, as a bare adatom. On a flat face a lone one usually lies well above the solid, so the last ligand may leave more easily at a real step or island. A metal atom can also do so with one of the face's O, as at a kink, and in a further run with one halogen. Either can give etching, which may or may not be real. Where DFT's layers of a compound film's own elements, or of Al or Zn, gather into islands, atoms also pass straight between those and the solids, which can speed etching as well as growth, though a step's values are a lone adatom's. Other atoms first have to leave theirs.", "simulation": "Our own mean-field rate equations, with 15 sites a nm² and nothing fitted to measurements, ran from the clean face for up to 100 cycles. Residues can go on building up for thousands, so even a growth that isn't marked as still changing may later fall, or stop. By-products never return, one with a metal, Si or B but no C or H leaves no faster than its vapour pressure in that functional allows (where it isn't also a reactant, and the calculated solids and 100 Pa of O2 can make it up; RPBE's is often many powers of ten above the others', and can give false etching), and the face keeps its structure. In a cycle, residues stay on top and block the face, and a solid that their chemical potentials favour is only noted. The precursor was also run by itself, on the steps that all its cycles on this face share, and once more with its metal's carbides, nitrides, oxides and phosphides free to grow and one atomic layer of the film within reach. Any carbon of its own can also become graphite, with no barrier, in a third such run, and in no other. In those three its own O, and its N except on a nitride, are crowded as its other fragments are. No other solid has a surface of its own, so the model can miss the growth of an oxide that ends a real window. The cycles ended sooner only where they repeated exactly, or were very slow to integrate. Any others are marked as still changing if their deposit varied by over 5% plus 0.005 atoms a nm² in the last 30, unless they swing. A swing's mean can depend on the time steps. The metal and each calculated compound of the film's two elements can grow, with no barrier to nucleation or to mixing, though a bare metal atom reaches a compound only through its pure solid, and one atomic layer of the earlier film can react in each cycle, or in the whole of a reactant's run by itself. Many windows rest on that depth. Bare foreign adatoms that are under 1e-20 a site name no solid, unless the face also holds islands of them, or bare carbon chains.", "crowding": "A fragment's binding weakens as in DFT's layers of it, or of one with the same two or more atoms other than H, and steeply beyond the densest, which a small cell can make too sharp for a large ligand. Any other, and NH3, is raised by the layer's spreading pressure times its van der Waals footprint, and if it's volatile by at most its binding. Any attraction in DFT's layers is left out, unless single atoms gather into islands. A gas with a calculated vapour pressure counts as volatile above 1e-4 Pa, a sharp switch that can itself start or stop the growth. Only this cycle's own layers lend their curves, so another cycle on this face may crowd the same fragment differently. A molecule that may lie on top of the layer takes almost no room, so one that evaporates slowly can pile up past a layer. A metal complex's saddle is raised as its reactants are, and any other by the mean of its two sides. There are no hydrogen bonds between unlike species, so NH3 and H2O are hindered too much. In 5678 of our rev-vdW-DF2 calculations of a fragment or a saddle in a layer of another, made after this rule was chosen, the mean rise was 0.52 eV, and 0.80 eV by this rule, whose mean error was 0.50 eV (77% of the rises' mean size). 40% of those layers were of O, CO, Cl or F, and 75% on pure metals. A full layer can jam, since a step's products need their whole size in it, which can give a false lack of growth. Growth can be very sensitive to those sizes: making one residue 7% smaller cut one cycle's a hundredfold, and giving fragments that differ only in H their own sizes, in place of one, moved some onsets by over 200 K, in several functionals alike. The model also assumes that H crowds only H, that bare metal atoms crowd only each other, that a co-reactant's own O, N, halogen, Si, B, Al or Zn species crowd only each other (but for O beside a halide or oxide precursor), and that all the rest crowd each other. In DFT's layers those groups do crowd each other. The assumption stands in for a real layer's defects and for reactions on top of it, so the groups' amounts can add up to more than a real face holds. One further run has a single group. Where a layer was calculated in two cells, and its lone fragment binds more strongly in the wider one than in the narrower, that gain is left out, as is any smaller repulsion."}, "checks_against_measurements": ["This model missed our pass mark against published processes (70% of each outcome right, and temperatures within 50 K, better than guessing their median and 75% in order). So did an earlier version, whose cases guided its changes. It ran at its own doses, on flat faces, and is fitted to no case, but wasn't built blind to any. Growth counted, self-limited or not, at any temperature that the paper tried, unless one foreign solid stayed favoured. The figures are rev-vdW-DF2's. Its new cases are too few for a pass. Of 6 processes that grew the metal, it grew it in 3, but all of those are just old cases with one more dose. In 6 that grew an oxide or a nitride, it grew no metal, but nothing else either. For 7 precursors, its temperatures of decomposition were a mean 219 K from the published ones (42% of the absolute temperature; +162 K with its sign), or 120 K (23%; +40 K) if their carbon can become graphite, against 85 K for guessing their median. Many of the published ones are only upper bounds, and one is disputed. On the old cases, which are no test of the changes, it grew the metal in 19 of the 24 that did (RPBE in 4, and rev-vdW-DF2 in 2 if every adsorbate crowds every other), and wrongly in 3 of the 11 that didn't. It was off by 78 K (16%; +58 K) in 18 lowest reported temperatures of growth, against 47 K for guessing, and by 267 K (50%; +255 K) in 8 of decomposition, or 126 K (24%; +37 K) with graphite, against 86 K. Temperatures outside 50 to 650 °C count as those ends, and without graphite 9 of the 15 precursors didn't decompose below 650 °C. Most of the processes that grew the metal burn the ligands of Ru, Rh or Ir, and none confirms the model's growth from a chloride, or of a silicide or an aluminide.", "Against the tabulated enthalpies of 26 whole reactions of 12 precursors (halides, carbonyls and RuO₄), for each molecule of precursor, the mean absolute error was 1.57 eV (47% of the mean size) in rev-vdW-DF2, 1.59 (47%) in r²SCAN+rVV10, 1.94 (57%) in optB88-vdW and 1.76 (52%) in RPBE. Every one was too far uphill in every method, so the methods' spread doesn't show this error. VASP repeated three of them in all but RPBE, and was a further 0.05 to 0.36 eV uphill (2% to 13% of the error). In rev-vdW-DF2, 93 differences between them of over 0.3 eV (5.1 on average) were 15% off, and 95% had the right sign. So rev-vdW-DF2 missed our pass mark (0.5 eV and 15%). For 3 that burn two precursors' ligands, the mean absolute error was 5.53 eV (8.9% of the mean size) in rev-vdW-DF2, 4.46 (7.1%) in r²SCAN+rVV10, 5.67 (9.1%) in optB88-vdW and 4.88 (7.8%) in RPBE. So rev-vdW-DF2 missed our pass mark (the same).", "Against 15 barriers of small molecules on Ru, Rh, Ir and NiAl, derived from measurements (three are those of functionals that match molecular beams, one of them RPBE), the mean absolute error was 0.41 eV (46% of the mean size) in rev-vdW-DF2, 0.50 (55%) in r²SCAN+rVV10, 0.35 (39%) in optB88-vdW and 0.16 (18%) in RPBE. On average rev-vdW-DF2 put the 7 from the gas 0.56 eV (77%) too low, the 5 splittings on the surface 0.29 eV (31%) too low and the 3 recombinations 0.28 eV (22%) too high. In rev-vdW-DF2, 29 differences between them of over 0.2 eV (0.87 on average) were 58% off, and 86% had the right sign. So rev-vdW-DF2 missed our pass mark (0.2 eV and 25%, with differences under 50% off and 85% right in sign). RPBE met it. Trends between faces are barely tested. No measured case had a halogen, a precursor or a large ligand, or was on Mo or a silicide.", "Against 9 binding energies of H, O and small molecules on Ru, Rh and Ir, derived from measurements, the mean absolute error was 0.33 eV (29% of the mean size) in rev-vdW-DF2, 0.49 (43%) in r²SCAN+rVV10, 0.33 (29%) in optB88-vdW and 0.29 (25%) in RPBE. In rev-vdW-DF2, all of them were too strong. RPBE's error is mostly that of NH₃ and two alkanes, which it binds too weakly or not at all. In rev-vdW-DF2, 7 differences between them of over 0.2 eV (0.61 on average) were 25% off, and 100% had the right sign. So rev-vdW-DF2 missed our pass mark (0.2 eV and 25%, with differences under 50% off and 85% right in sign). Trends between faces are barely tested. No measured case had a halogen, a precursor or a large ligand, or was on Mo or a compound."], "this_network": {"fragments": 75, "steps": {"with a saddle": 92, "with no saddle on their lowest proposed path": 3, "with an estimated top": 4}, "layers": 12}, "how_steps_are_given": "Each functional's list is the reaction energy and the barrier (electronic, in eV), and log10 of the rate constant per second at 200, 300 and 400 °C. All are for the bare face, and count from reactants that lie apart, so crowding changes them. A rate is the constant times each reactant's coverage, and a landing's is for one site at its dose's pressure. The bonds and the prefactor are rev-vdW-DF2's, and the prefactor goes with the electronic barrier at 300 °C. The lists of fastest steps rank only scissions, chosen transfers and desorption, and not additions or most other reverse steps, which may be faster.", "cycle": {"simulation": "rev-vdW-DF2's at 400 °C", "outcome": "no growth of IrAl, with solid C favoured", "route": "A closed route for one unit of film, which doesn't run at any useful rate. It's pieced together from the commonest steps in any of that simulation's cycles, with a preference for taking up a co-reactant and for ordinary by-products.", "net": {"reaction": "2 Al(CH3CH(CH2)CH3)3(g) + Ir(C2H4)2Cp(g) → IrAl(s) + AlCp(g) + 6 CH3C(CH2)CH3(g) + 2 C2H4(g) + 3 H2(g)", "electronic energy, and free energy at 200, 300 and 400 °C with each gas at 1 bar, in eV": {"rev-vdW-DF2": [2.94, -4.43, -5.76, -7.08], "r²SCAN+rVV10": [3.67, -3.7, -5.02, -6.35], "optB88-vdW": [3.02, -4.35, -5.67, -7.0], "RPBE": [1.3, -6.07, -7.39, -8.72]}, "agreement": "The functionals agree on the sign at 300 °C, where they differ by up to 2.37 eV, or 40% of its mean size.", "by_other_methods": {"about": "Enthalpy at 298 K, partly from measurement. The gases and the solid's free atoms are in each method, in Gaussians, with rev-vdW-DF2's vibrations. The atoms condense by their elements' measured enthalpies of sublimation (CRC Handbook, 2000), and a compound forms from its elements in rev-vdW-DF2. It has no spin–orbit coupling, whose lowering of a heavy atom would put deposition further downhill. No rate or simulation uses it. Against the tabulated enthalpies of 12 reductions of gaseous halides and oxides by H₂, the mean absolute error was 0.46 eV (20% of the mean size) in ωB97M-V, 0.55 (23%) in ωB97M(2) and 0.35 (15%) in CCSD(T). So ωB97M-V missed our pass mark (0.5 eV and 15%). On the 26 reactions by which the slabs' methods were checked, the mean absolute error was 0.72 eV (21% of the mean size) in ωB97M-V, 0.85 (25%) in ωB97M(2) and 0.32 (9.4%) in CCSD(T). On the 3 that burn ligands, the mean absolute error was 1.68 eV (2.7% of the mean size) in ωB97M-V, 1.68 (2.7%) in ωB97M(2) and 0.32 (2.1%) in CCSD(T) (on the 1 that gave a value). No scored case had Rh or Ir.", "enthalpy_at_25_°C_eV": {"CCSD(T)": 2.94, "ωB97M-V": 2.96, "ωB97M(2)": 3.73}}}, "doses": [{"dose": "Ir(C2H4)2Cp", "sum": "Ir(C2H4)2Cp(g) + Al* → IrAl(s) + CCHCHCHC* + 2 C2H4(g) + H2(g)", "steps": [{"step": "Ir(C2H4)2Cp(g) → Ir(C2H4)2(Cp)*", "rev-vdW-DF2": [-0.66, 0.0, 3.7, 3.6, 3.6], "r²SCAN+rVV10": [-0.84, 0.0, 3.7, 3.6, 3.6], "optB88-vdW": [-0.72, 0.0, 3.7, 3.6, 3.6], "RPBE": [0.39, 0.39, -5.7, -4.7, -4.0]}, {"step": "Ir(C2H4)2(Cp)* → Ir(cyclo[CCHCHCHCH])(C2H4)2* + H*", "rev-vdW-DF2": [-2.01, 0.09, 12.7, 12.6, 12.6], "r²SCAN+rVV10": [-2.34, 0.04, 13.0, 13.1, 13.0], "optB88-vdW": [-1.75, 0.16, 11.9, 12.0, 12.0], "RPBE": [-0.82, 0.31, 10.3, 10.6, 10.9], "bonds_at_the_saddle": "C–H 1.47 Å", "log10_prefactor": 13.4}, {"step": "Ir(cyclo[CCHCHCHCH])(C2H4)2* → Ir(C2H4)2* + cyclo[CCHCHCHCH]*", "rev-vdW-DF2": [0.42, 0.79, 5.2, 6.8, 7.9], "r²SCAN+rVV10": [0.56, 1.03, 2.7, 4.7, 6.1], "optB88-vdW": [0.23, 0.6, 7.3, 8.5, 9.3], "RPBE": [-0.02, 0.53, 8.0, 9.0, 9.8], "bonds_at_the_saddle": "Ir–C 2.44 Å", "log10_prefactor": 13.7}, {"step": "Ir(C2H4)2* → Ir(C2H4)* + C2H4*", "rev-vdW-DF2": [-0.13, 0.72, 5.9, 7.2, 8.1], "r²SCAN+rVV10": [-0.16, 0.76, 5.6, 6.9, 7.8], "optB88-vdW": [-0.05, 0.75, 5.6, 7.0, 7.9], "RPBE": [-0.27, 0.85, 4.6, 6.1, 7.1], "bonds_at_the_saddle": "Ir–C 2.38 Å", "log10_prefactor": 13.5}, {"step": "cyclo[CCHCHCHCH]* → cyclo[CCCHCHCH]* + H*", "rev-vdW-DF2": [-0.34, 0.47, 9.2, 9.9, 10.4], "r²SCAN+rVV10": [-0.44, 0.41, 9.9, 10.5, 10.9], "optB88-vdW": [-0.32, 0.5, 8.9, 9.7, 10.2], "RPBE": [-0.32, 0.5, 9.0, 9.7, 10.2], "bonds_at_the_saddle": "C–H 1.43 Å", "log10_prefactor": 14.1}, {"step": "cyclo[CCCHCHCH]* → CCHCHCHC*", "rev-vdW-DF2": [-0.34, 0.81, 4.7, 6.2, 7.2], "r²SCAN+rVV10": [-0.4, 0.86, 4.3, 5.8, 6.9], "optB88-vdW": [-0.27, 0.81, 4.8, 6.2, 7.2], "RPBE": [-0.35, 0.87, 4.1, 5.7, 6.8], "bonds_at_the_saddle": "C–C 2.25 Å", "log10_prefactor": 13.3}, {"step": "Ir(C2H4)* → Ir* + C2H4*", "note": "Its lowest proposed path had no saddle. Any further barrier is the height of a pose on that path over the lowest one.", "rev-vdW-DF2": [0.43, 1.11, 1.0, 3.1, 4.6], "r²SCAN+rVV10": [0.42, 1.14, 0.7, 2.9, 4.4], "optB88-vdW": [0.43, 1.11, 1.0, 3.2, 4.7], "RPBE": [0.73, 1.48, -3.0, -0.1, 1.9], "log10_prefactor": 12.9}, {"step": "C2H4* → C2H4(g)", "times": "2", "rev-vdW-DF2": [1.34, 1.34, 3.1, 5.4, 7.0], "r²SCAN+rVV10": [1.57, 1.57, 0.6, 3.3, 5.2], "optB88-vdW": [1.24, 1.24, 4.1, 6.3, 7.7], "RPBE": [0.69, 0.69, 10.0, 11.1, 11.9], "log10_prefactor": 17.2}, {"step": "2 H* → H2*, with no saddle by assumption", "note": "Many starts of H2* fell apart as they relaxed on the learned potential PET-MAD, so the simulation lets it split and rejoin with no saddle, beside any path that has one. DFT didn't test that.", "reaction_energy_eV": {"rev-vdW-DF2": 1.2, "r²SCAN+rVV10": 1.43, "optB88-vdW": 1.09, "RPBE": 1.04}}, {"step": "H2* → H2(g)", "rev-vdW-DF2": [0.04, 0.04, 11.7, 11.6, 11.5], "r²SCAN+rVV10": [0.04, 0.04, 11.7, 11.6, 11.5], "optB88-vdW": [0.06, 0.06, 11.5, 11.5, 11.4], "RPBE": [-0.01, 0.0, 12.2, 12.0, 11.9], "log10_prefactor": 11.9}, {"step": "Ir* → Ir(s)", "reaction_energy_eV": {"rev-vdW-DF2": -1.71, "r²SCAN+rVV10": -1.82, "optB88-vdW": -1.55, "RPBE": -1.53}}, {"step": "Ir(s) + Al* → IrAl(s)", "reaction_energy_eV": {"rev-vdW-DF2": -0.97, "r²SCAN+rVV10": -1.13, "optB88-vdW": -0.99, "RPBE": -1.17}}]}, {"dose": "Al(CH3CH(CH2)CH3)3", "sum": "2 Al(CH3CH(CH2)CH3)3(g) + CCHCHCHC* → AlCp(g) + Al* + 6 CH3C(CH2)CH3(g) + 2 H2(g)", "steps": [{"step": "Al(CH3CH(CH2)CH3)3(g) → Al(CH3CH(CH2)CH3)3*", "times": "2", "rev-vdW-DF2": [-1.79, 0.0, 4.8, 4.7, 4.7], "r²SCAN+rVV10": [-2.09, 0.0, 4.8, 4.7, 4.7], "optB88-vdW": [-1.9, 0.0, 4.8, 4.7, 4.7], "RPBE": [0.44, 0.44, -5.7, -4.9, -4.4]}, {"step": "Al(CH3CH(CH2)CH3)3* → Al(CH3CH(CH2)CH3)2* + CH3CH(CH2)CH3*", "times": "2", "note": "Its lowest proposed path had no saddle. Any further barrier is the height of a pose on that path over the lowest one.", "rev-vdW-DF2": [-1.04, 0.0, 12.7, 12.7, 12.7], "r²SCAN+rVV10": [-1.13, 0.0, 12.2, 12.3, 12.3], "optB88-vdW": [-0.95, 0.0, 12.8, 12.8, 12.8], "RPBE": [-1.08, 0.0, 13.0, 13.1, 13.1], "log10_prefactor": 12.7}, {"step": "Al(CH3CH(CH2)CH3)2* → Al(CH3CH(CH2)CH3)* + CH3CH(CH2)CH3*", "times": "2", "rev-vdW-DF2": [-0.29, 0.45, 7.8, 8.7, 9.4], "r²SCAN+rVV10": [-0.32, 0.43, 8.1, 8.9, 9.5], "optB88-vdW": [-0.19, 0.52, 7.1, 8.1, 8.9], "RPBE": [-0.71, 0.36, 8.8, 9.5, 10.0], "bonds_at_the_saddle": "Al–C 2.69 Å", "log10_prefactor": 12.7}, {"step": "Al(CH3CH(CH2)CH3)* → Al* + CH3CH(CH2)CH3*", "times": "2", "rev-vdW-DF2": [0.69, 1.55, -3.1, -0.3, 1.6], "r²SCAN+rVV10": [0.76, 1.8, -5.8, -2.6, -0.3], "optB88-vdW": [0.77, 1.59, -3.5, -0.7, 1.3], "RPBE": [1.15, 2.05, -8.5, -4.8, -2.2], "bonds_at_the_saddle": "Al–C 3.03 Å", "log10_prefactor": 13.3}, {"step": "CH3CH(CH2)CH3* → CH3C(CH2)CH3* + H*", "times": "6", "rev-vdW-DF2": [-0.58, 0.51, 9.1, 9.8, 10.4], "r²SCAN+rVV10": [-0.73, 0.48, 9.4, 10.1, 10.6], "optB88-vdW": [-0.48, 0.55, 8.6, 9.4, 10.0], "RPBE": [-0.33, 0.65, 7.6, 8.6, 9.3], "bonds_at_the_saddle": "C–H 1.73 Å", "log10_prefactor": 14.3}, {"step": "CH3C(CH2)CH3* → CH3C(CH2)CH3(g)", "times": "6", "rev-vdW-DF2": [1.17, 1.17, 5.9, 7.9, 9.3], "r²SCAN+rVV10": [1.4, 1.4, 3.4, 5.8, 7.6], "optB88-vdW": [1.1, 1.1, 6.6, 8.5, 9.8], "RPBE": [0.11, 0.11, 13.0, 13.1, 13.1], "log10_prefactor": 18.2}, {"step": "CCHCHCHC* → cyclo[CCCHCHCH]*", "rev-vdW-DF2": [0.34, 1.15, 1.1, 3.2, 4.7], "r²SCAN+rVV10": [0.4, 1.26, 0.0, 2.3, 3.9], "optB88-vdW": [0.27, 1.08, 2.0, 3.9, 5.3], "RPBE": [0.35, 1.22, 0.4, 2.6, 4.2], "bonds_at_the_saddle": "C–C 2.25 Å", "log10_prefactor": 13.4}, {"step": "cyclo[CCCHCHCH]* + H* → cyclo[CCHCHCHCH]*", "rev-vdW-DF2": [0.34, 0.81, 3.6, 5.1, 6.2], "r²SCAN+rVV10": [0.44, 0.85, 3.2, 4.8, 5.9], "optB88-vdW": [0.32, 0.82, 3.5, 5.0, 6.1], "RPBE": [0.32, 0.81, 3.6, 5.1, 6.1], "bonds_at_the_saddle": "C–H 1.43 Å", "log10_prefactor": 12.2}, {"step": "cyclo[CCHCHCHCH]* + H* → (Cp)*", "rev-vdW-DF2": [-0.39, 0.52, 7.0, 8.0, 8.7], "r²SCAN+rVV10": [-0.38, 0.54, 6.9, 7.9, 8.5], "optB88-vdW": [-0.37, 0.55, 6.7, 7.7, 8.4], "RPBE": [-0.34, 0.52, 7.0, 8.0, 8.7], "bonds_at_the_saddle": "C–H 1.57 Å", "log10_prefactor": 12.6}, {"step": "Al* + (Cp)* → Al(Cp)*", "rev-vdW-DF2": [-0.46, 0.7, 5.8, 7.1, 8.0], "r²SCAN+rVV10": [-0.56, 0.77, 5.1, 6.5, 7.5], "optB88-vdW": [-0.6, 0.61, 6.8, 7.9, 8.7], "RPBE": [-1.13, 0.61, 6.9, 8.0, 8.7], "bonds_at_the_saddle": "Al–C 3.20 Å", "log10_prefactor": 13.3}, {"step": "Al(Cp)* → AlCp(g)", "rev-vdW-DF2": [3.34, 3.34, -18.3, -12.3, -8.1], "r²SCAN+rVV10": [3.92, 3.92, -24.4, -17.3, -12.4], "optB88-vdW": [3.28, 3.28, -17.6, -11.7, -7.6], "RPBE": [2.67, 2.67, -11.0, -6.3, -3.0], "log10_prefactor": 17.2}, {"step": "2 H* → H2*, with no saddle by assumption", "times": "2", "values": "as above"}, {"step": "H2* → H2(g)", "times": "2", "values": "as above"}]}]}, "competing_reactions": {"fastest_steps_of_each_reactant_and_ligand": {"Ir(C2H4)2(Cp)*": [{"step": "Ir(C2H4)2(Cp)* → Ir(cyclo[CCHCHCHCH])(C2H4)2* + H*", "values": "as above"}, {"step": "Ir(C2H4)2(Cp)* → Ir(C2H4)2Cp(g)", "rev-vdW-DF2": [0.66, 0.66, 11.1, 12.1, 12.8], "r²SCAN+rVV10": [0.84, 0.84, 9.2, 10.6, 11.5], "optB88-vdW": [0.72, 0.72, 10.5, 11.7, 12.4], "RPBE": [-0.39, 0.0, 13.0, 13.1, 13.1], "log10_prefactor": 18.0}, {"step": "Ir(C2H4)2(Cp)* + H* → Ir(C2H4)2* + CpH*", "note": "Its top is the highest of several saddles.", "rev-vdW-DF2": [-2.15, 0.99, -0.4, 1.4, 2.7], "r²SCAN+rVV10": [-2.41, 0.98, -0.3, 1.5, 2.8], "optB88-vdW": [-2.03, 1.03, -0.8, 1.1, 2.4], "RPBE": [-1.35, 1.72, -8.2, -5.0, -2.8], "bonds_at_the_saddle": "Ir–C 2.12 Å, C–H 2.31 Å", "log10_prefactor": 10.1}], "Al(CH3CH(CH2)CH3)3*": [{"step": "Al(CH3CH(CH2)CH3)3* → Al(CH3CH(CH2)CH3)2* + CH3CH(CH2)CH3*", "values": "as above"}, {"step": "Al(CH3CH(CH2)CH3)3* → Al(CH3CH(CH2)CH3)3(g)", "rev-vdW-DF2": [1.79, 1.79, -0.3, 3.1, 5.6], "r²SCAN+rVV10": [2.09, 2.09, -3.6, 0.5, 3.3], "optB88-vdW": [1.9, 1.9, -1.5, 2.2, 4.7], "RPBE": [-0.44, 0.0, 13.0, 13.1, 13.1], "log10_prefactor": 18.9}], "C2H4*": [{"step": "C2H4* → CH2CH* + H*", "rev-vdW-DF2": [0.05, 0.68, 6.7, 7.7, 8.5], "r²SCAN+rVV10": [-0.02, 0.64, 7.2, 8.1, 8.8], "optB88-vdW": [0.14, 0.8, 5.4, 6.7, 7.5], "RPBE": [0.14, 0.78, 5.6, 6.8, 7.7], "bonds_at_the_saddle": "C–H 1.52 Å", "log10_prefactor": 13.7}, {"step": "C2H4* → C2H4(g)", "values": "as above"}, {"step": "C2H4* → 2 CH2*", "rev-vdW-DF2": [0.96, 1.93, -6.7, -3.3, -0.9], "r²SCAN+rVV10": [0.93, 2.05, -7.9, -4.3, -1.7], "optB88-vdW": [1.05, 1.9, -6.4, -3.0, -0.6], "RPBE": [1.05, 2.03, -7.7, -4.1, -1.6], "bonds_at_the_saddle": "C–C 2.75 Å", "log10_prefactor": 13.7}], "(Cp)*": [{"step": "(Cp)* → cyclo[CCHCHCHCH]* + H*", "rev-vdW-DF2": [0.39, 0.91, 4.9, 6.4, 7.4], "r²SCAN+rVV10": [0.38, 0.91, 4.8, 6.4, 7.4], "optB88-vdW": [0.37, 0.92, 4.7, 6.3, 7.3], "RPBE": [0.34, 0.85, 5.5, 6.9, 7.9], "bonds_at_the_saddle": "C–H 1.57 Å", "log10_prefactor": 14.4}], "CH3CH(CH2)CH3*": [{"step": "CH3CH(CH2)CH3* → CH3C(CH2)CH3* + H*", "values": "as above"}, {"step": "CH3CH(CH2)CH3* → CH3CH(CH2)CH2* + H*", "rev-vdW-DF2": [-0.27, 0.47, 8.1, 8.8, 9.4], "r²SCAN+rVV10": [-0.33, 0.39, 9.0, 9.5, 10.0], "optB88-vdW": [-0.18, 0.59, 6.9, 7.8, 8.5], "RPBE": [-0.1, 0.61, 6.7, 7.6, 8.3], "bonds_at_the_saddle": "C–H 1.51 Å", "log10_prefactor": 13.0}]}, "the_precursor_alone": {"about": "One dose and purge of the precursor on the clean face at 400 °C, in rev-vdW-DF2's simulation.", "gases_given_off_less_taken_up_per_nm2": {"H2(g)": 6.6, "C2H4(g)": 4.6, "Ir(C2H4)2Cp(g)": -3.0}, "left_on_each_nm2": {"CCHCHCC*": 1.8, "CCHCHCHC*": 1.3, "C2*": 1.0, "CCHCHC*": 0.21, "Ir*": 0.065}, "one_of_its_routes": "Ir(C2H4)2Cp(g) → Ir(s) + CCHCHCHC* + 2 C2H4(g) + H2(g)", "steps": [{"step": "Ir(C2H4)2Cp(g) → Ir(C2H4)2(Cp)*", "values": "as above"}, {"step": "Ir(C2H4)2(Cp)* → Ir(cyclo[CCHCHCHCH])(C2H4)2* + H*", "values": "as above"}, {"step": "Ir(cyclo[CCHCHCHCH])(C2H4)2* → Ir(C2H4)2* + cyclo[CCHCHCHCH]*", "values": "as above"}, {"step": "Ir(C2H4)2* → Ir(C2H4)* + C2H4*", "values": "as above"}, {"step": "cyclo[CCHCHCHCH]* → cyclo[CCCHCHCH]* + H*", "values": "as above"}, {"step": "cyclo[CCCHCHCH]* → CCHCHCHC*", "values": "as above"}, {"step": "Ir(C2H4)* → Ir* + C2H4*", "values": "as above"}, {"step": "C2H4* → C2H4(g)", "times": "2", "values": "as above"}, {"step": "2 H* → H2*, with no saddle by assumption", "values": "as above"}, {"step": "H2* → H2(g)", "values": "as above"}, {"step": "Ir* → Ir(s)", "values": "as above"}]}, "by_thermodynamics": {"about": "Each reactant's most favourable overall reaction by itself or with the film, whatever its rate, among the calculated solids and this network's gases, by rev-vdW-DF2's free energy at 300 °C.", "Ir(C2H4)2Cp": {"reaction": "Ir(C2H4)2Cp(g) → Ir(s) + 23/4 C(s) + 13/4 CH4(g)", "electronic energy, and free energy at 200, 300 and 400 °C with each gas at 1 bar, in eV": {"rev-vdW-DF2": [-5.13, -6.44, -6.68, -6.92], "r²SCAN+rVV10": [-5.27, -6.58, -6.82, -7.06], "optB88-vdW": [-5.21, -6.52, -6.77, -7.0], "RPBE": [-4.32, -5.63, -5.88, -6.11]}, "agreement": "The functionals agree on the sign at 300 °C, where they differ by up to 0.94 eV, or 14% of its mean size."}, "Al(CH3CH(CH2)CH3)3": {"reaction": "1/2 IrAl(s) + Al(CH3CH(CH2)CH3)3(g) → 1/2 IrAl3(s) + 21/4 C(s) + 27/4 CH4(g)", "electronic energy, and free energy at 200, 300 and 400 °C with each gas at 1 bar, in eV": {"rev-vdW-DF2": [-3.01, -6.89, -7.61, -8.3], "r²SCAN+rVV10": [-3.1, -6.99, -7.7, -8.4], "optB88-vdW": [-2.94, -6.82, -7.54, -8.23], "RPBE": [-3.31, -7.19, -7.91, -8.6]}, "agreement": "The functionals agree on the sign at 300 °C, where they differ by up to 0.37 eV, or 5% of its mean size."}}, "decomposition_in_the_gas": {"method": "Single points in Gaussian bases in our DFT code, on PBE0-D3(BJ) structures, for the single steps that a search with the learned potential OrbMol-v2 found likeliest. Saddles have transition-state theory's rates, and bonds that break without one a ceiling, from rejoining at every collision. The rates are for 10 Pa of the vapour in 100 Pa of N2, and are forward ones alone, so less is lost where the products rejoin. Surfaces, chains and routes of several steps aren't counted, and can be far faster. Against 5 measured rates of silanes' and aluminium alkyls' eliminations at high pressure, the rates were off by a mean factor of 18.1 in ωB97M-V, 19.8 in PBE0-D3(BJ) and 86.0 in r²SCAN-D4. As free-energy barriers, in ωB97M-V, 8 differences between them of over 0.2 eV (0.68 on average) were 29% off, and 100% had the right sign. So ωB97M-V missed our pass mark (tenfold, with differences under 50% off and 85% right in sign). No transition metal's rate was checked, nor the slowing at low pressure. These rates aren't in the simulation.", "Ir(C2H4)2Cp": {"fastest_at_400_°C": "Ir(C2H4)2Cp → Ir(C2H4)Cp + C2H4", "log10 of a ceiling on the calculated channels' forward rate per second at 200, 300 and 400 °C": {"ωB97M-V": [-3.6, 0.2, 2.9], "PBE0-D3(BJ)": [-4.6, -0.6, 2.2], "r²SCAN-D4": [-4.5, -0.5, 2.4], "ωB97M(2)": [-5.3, -1.1, 1.8], "CCSD(T)": [-4.0, -0.1, 2.7]}}, "Al(CH3CH(CH2)CH3)3": {"fastest_at_400_°C": "Al(CH3CH(CH2)CH3)3 → AlH(CH3CH(CH2)CH3)2 + CH3C(CH2)CH3", "doubts": ["Some of these results are doubtful; see the notes after them."], "log10 of the calculated channels' forward rate per second at 200, 300 and 400 °C": {"ωB97M-V": [1.4, 3.6, 5.1], "PBE0-D3(BJ)": [2.2, 4.3, 5.7], "r²SCAN-D4": [3.6, 5.4, 6.4], "ωB97M(2)": [1.1, 3.3, 4.9], "CCSD(T)": [1.1, 3.3, 4.9]}, "notes_on_the_results": {"doubts": ["This molecule is one of the check's. At 140 °C and high pressure, ωB97M-V's rate for single molecules is 280 times too fast."]}}}}, "simulated_growth": {"about": "Simulated every 25 °C. Growth is the metal's atoms a nm² in the last cycle, and counts from 0.15. It's unlimited, as in chemical vapour deposition, if it's over 30 or if a dose of the precursor by itself still deposits over a quarter as much after 200 to 1,900 s of it, on the shared steps, which lack any traps or routes that this cycle's add. That deposit may then still be changing, by tenfold or more. What one reactant deposits otherwise is named at about that share, and etching is a net loss of the metal. Such rates assume an endless supply of gas. Self-limited growth needn't be saturated, since the cycle may clear the residues that stop a reactant by itself. A window is where growth is self-limited, the metal's share of the deposit is within 9 at.% of the film's, the precursor doesn't go on depositing with its residues, and no foreign solid is named. One is named only if it's favoured at the end of every dose (in unlimited growth, of the precursor's), among the elements and the incomplete set of compounds, nearly all binary, that were calculated. The face also has to hold over one atom a nm² of each of its foreign elements, even if only in whole ligands, so a solid may be favoured within a window too. Of several, the one that gains most for each of its atoms is named, though another may be more stable. Where the cycles swing, and no solid passes that test in all of them, one that passes it in over half of them is named. All four functionals put every checked deposition from a halide, a carbonyl or RuO4 too far uphill, by about half of its enthalpy's mean size, so a lack of growth, or etching, may be false even where they agree.", "doubt": "The precursor's carbon has no sink in the model's main runs, so any that stays shuts the face, and limits the growth by assumption. A lack of deposition by the precursor alone, or a window's upper end, is therefore no sign that it's stable. In the other limit, if its carbon can also become graphite with no barrier, which may be too easy, the precursor alone first goes on depositing at 425 °C in rev-vdW-DF2. Only bare C atoms and chains become graphite, so any other fragments can jam the face, and delay that by over 100 K.", "rev-vdW-DF2": {"outcomes": {"50 to 100 °C": "no growth of IrAl", "125 to 425 °C": "no growth of IrAl, with solid C favoured", "450 to 475 °C": "no growth of IrAl, with solid C favoured; the co-reactant by itself, from the clean face, goes on depositing its own metal", "500 to 650 °C": "the cycles deposit an excess of the co-reactant's metal, with solid C favoured; the co-reactant by itself, from the clean face, goes on depositing its own metal"}, "°C": [100, 150, 200, 250, 300, 350, 400], "Ir in a cycle": [0, 0, 0, 0, 0, 0, 0], "Al in a cycle": [0, 0, 0, 0.031, 0, 0, 0.019], "Ir from the precursor alone, with no sink for its carbon": [0.021, 0, 0, 0, 0, 0, 0], "Ir from the precursor alone, if its residues can form solids, and its carbon graphite, with no barrier": [0.021, 0, 0, 0, 0, 0, 0], "still_changing_in_the_last_cycle": "200, 275 to 300, 350 to 375 and 450 °C", "where_the_layer_swings_from_cycle_to_cycle_so_that_the_last_ones'_mean_is_given": "500 to 575 °C", "C left in broken ligands by its first dose": [11, 13, 18, 19, 19, 19, 18], "at_400_°C_where_the_cycles_give_no_growth": {"left_on_each_nm2": {"Al*": 16, "CCHCHCC*": 3.4, "Al(CH3CH(CH2)CH3)*": 3.2, "CCHCHCHC*": 0.33}, "most_limiting_step": "CHCHCC* → C2H2* + C2*, in the dose and purge of Al(CH3CH(CH2)CH3)3. Its barrier on the bare face is 1.35 eV. Made ten times faster both ways, it raises the growth a few cycles later from 5e-05 to 8.4e-05, the most of 3 tried that pile up no residue. Over the last 20 of 200 more cycles the mean growth is 0.00016 with that haste, and 2.1e-05 without."}}, "r²SCAN+rVV10": {"outcomes": {"50 to 150 °C": "no growth of IrAl", "175 to 475 °C": "no growth of IrAl, with solid C favoured", "500 °C": "no growth of IrAl, with solid C favoured; the co-reactant by itself, from the clean face, goes on depositing its own metal", "525 to 650 °C": "the cycles deposit an excess of the co-reactant's metal, with solid C favoured; the co-reactant by itself, from the clean face, goes on depositing its own metal"}, "°C": [100, 150, 200, 250, 300, 350, 400], "Ir in a cycle": [0, 0, 0, 0, 0, 0, 0], "Al in a cycle": [0, 0, 0, 0.0065, 0.057, 0, 0.04], "Ir from the precursor alone, with no sink for its carbon": [0.027, 0, 0, 0, 0, 0, 0], "Ir from the precursor alone, if its residues can form solids, and its carbon graphite, with no barrier": [0.027, 0, 0.01, 0, 0, 0, 0], "atoms from Al(CH3CH(CH2)CH3)3 alone, in one dose after a long exposure of the clean face": [0, 0, 0, 0, 0, 0.023, 0.1], "still_changing_in_the_last_cycle": "100 and 300 to 325 °C", "C left in broken ligands by its first dose": [11, 14, 18, 17, 19, 18, 17], "at_400_°C_where_the_cycles_give_no_growth": {"left_on_each_nm2": {"Al*": 16, "Al(CH3CH(CH2)CH3)*": 3.2, "CCHCHCHC*": 1.6, "CCHCHCC*": 1.3}, "most_limiting_step": "Ir(cyclo[CCHCHCHCH])(C2H4)2* → Ir(C2H4)2* + cyclo[CCHCHCHCH]*, in the dose and purge of Ir(C2H4)2Cp. Its barrier on the bare face is 1.03 eV. Made ten times faster both ways, it raises the growth a few cycles later from 0.00035 to 0.0013, the most of 24 tried that pile up no residue. Over the last 20 of 200 more cycles the mean growth is 0.00056 with that haste, and 0.00027 without."}}, "optB88-vdW": {"outcomes": {"50 to 75 °C": "no growth of IrAl", "100 to 425 °C": "no growth of IrAl, with solid C favoured", "450 to 475 °C": "no growth of IrAl, with solid C favoured; the co-reactant by itself, from the clean face, goes on depositing its own metal", "500 °C": "no growth of IrAl, with solid C favoured", "525 °C": "no growth of IrAl, with solid C favoured; the co-reactant by itself, from the clean face, goes on depositing its own metal", "550 to 650 °C": "the cycles deposit an excess of the co-reactant's metal, with solid C favoured; the co-reactant by itself, from the clean face, goes on depositing its own metal"}, "°C": [100, 150, 200, 250, 300, 350, 400], "Ir in a cycle": [0, 0, 0, 0, 0, 0, 0], "Al in a cycle": [0, 0, 0.016, 0.0099, 0.021, 0, 0.011], "Ir from the precursor alone, with no sink for its carbon": [0.021, 0, 0, 0, 0, 0, 0], "Ir from the precursor alone, if its residues can form solids, and its carbon graphite, with no barrier": [0.021, 0, 0, 0, 0, 0, 0.099], "still_changing_in_the_last_cycle": "325, 375 and 500 to 525 °C", "where_the_layer_swings_from_cycle_to_cycle_so_that_the_last_ones'_mean_is_given": "550 °C", "C left in broken ligands by its first dose": [11, 14, 19, 19, 19, 19, 19], "at_400_°C_where_the_cycles_give_no_growth": {"left_on_each_nm2": {"Al*": 12, "CCHCHCC*": 3.6, "Al(CH3CH(CH2)CH3)*": 3.2, "C2*": 0.3}, "most_limiting_step": "CH3CH(CH2)CH3* → CH3C(CH2)CH3* + H*, in the dose and purge of Al(CH3CH(CH2)CH3)3. Its barrier on the bare face is 0.55 eV. Made ten times faster both ways, it raises the growth a few cycles later from 2.3e-06 to 4.5e-05, the most of 31 tried that pile up no residue. Over the last 20 of 200 more cycles the mean growth is 6.7e-05 with that haste, and 8.7e-08 without."}}, "RPBE": {"outcomes": {"50 to 650 °C": "no growth of IrAl"}, "°C": [100, 150, 200, 250, 300, 350, 400], "Ir in a cycle": [0, 0, 0, 0, 0, 0, 0], "Al in a cycle": [0, 0, 0, 0, 0, 0, 0], "Ir from the precursor alone, with no sink for its carbon": [0, 0, 0, 0, 0, 0, 0], "Ir from the precursor alone, if its residues can form solids, and its carbon graphite, with no barrier": [0, 0, 0, 0, 0, 0, 0], "C left in broken ligands by its first dose": [0, 0, 0, 0, 0, 0, 0], "at_400_°C_where_the_cycles_give_no_growth": {"left_on_each_nm2": {"Al*": 0.25, "C2*": 0.097}, "most_limiting_step": "Ir(C2H4)2(Cp)* → Ir(cyclo[CCHCHCHCH])(C2H4)2* + H*, in the dose and purge of Ir(C2H4)2Cp. Its barrier on the bare face is 0.31 eV. Made ten times faster both ways, it raises the growth a few cycles later from 1.5e-05 to 0.00015, the most of 30 tried that pile up no residue. Over the last 20 of 200 more cycles the mean growth is 0.00013 with that haste, and 1.4e-05 without."}}, "rev-vdW-DF2, if every adsorbate crowds every other": {"50 °C": "no growth of IrAl", "75 to 650 °C": "no growth of IrAl, with solid C favoured"}}, "one_simulated_cycle": {"about": "Cycle 100 of rev-vdW-DF2's simulation at 400 °C, on each nm². Only the largest amounts are given.", "doses": [{"dose": "Ir(C2H4)2Cp", "gases_given_off_less_taken_up": {"H2(g)": 0.0086}, "left_after_its_purge": {"Al*": 16, "CCHCHCC*": 3.4, "Al(CH3CH(CH2)CH3)*": 3.2, "CCHCHCHC*": 0.31, "C2*": 0.3}, "change_in_solids": {}}, {"dose": "Al(CH3CH(CH2)CH3)3", "gases_given_off_less_taken_up": {"CH3C(CH2)CH3(g)": 0.055, "H2(g)": 0.021, "Al(CH3CH(CH2)CH3)3(g)": -0.019}, "left_after_its_purge": {"Al*": 16, "CCHCHCC*": 3.4, "Al(CH3CH(CH2)CH3)*": 3.2, "CCHCHCHC*": 0.33, "C2*": 0.3}, "change_in_solids": {}}]}, "simulated_window_up_to_400_°C": {"rev-vdW-DF2": "none", "r²SCAN+rVV10": "none", "optB88-vdW": "none", "RPBE": "none", "agreement": "No functional has one.", "rev-vdW-DF2, if every adsorbate crowds every other": "none"}}